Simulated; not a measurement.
{"series": "Exchange of Cl in MCl5 with HF, in the gas", "what_changes": "the central atom, M", "about": "These values are gathered from the members' own records, and the series may have further members that aren't given here. A pair of members is compared in the methods that have both. The methods disagree on it if two put it in opposite orders, each by more than any stated margin, and it's otherwise too close to tell if one is within that margin. Signs are counted likewise. A percentage is null where the mean size is within the margin. Agreement between methods doesn't show that they're right.", "quantities": [{"quantity": "the reaction's enthalpy at 298 K, in kJ/mol", "methods_and_checks": ["Single points, in Gaussian bases, on PBE0-D3(BJ) structures, with shared vibrational and spin–orbit terms. CCSD(T) is in a triple-zeta basis, with MP2's correction to quadruple zeta. A member may never have been made. The check that follows covers only the members that are marked as within it. On 30 measured exchange enthalpies (nearly all the mean, per ligand, of replacing all of a centre's halides, methyls or hydrides with HF or water), ωB97M-V is off by a mean of 5 kJ/mol (11%), and passes the marks that were set beforehand."], "members": [{"member": "NbCl5", "ωB97M-V": -31.8, "PBE0-D3(BJ)": -19.2, "r²SCAN-D4": -29.7, "ωB97M(2)": -27.1, "CCSD(T)": -21.3}, {"member": "TaCl5", "note": "It's within the check.", "ωB97M-V": -35.8, "PBE0-D3(BJ)": -24.5, "r²SCAN-D4": -36.2, "ωB97M(2)": -32.0, "CCSD(T)": -32.4}, {"member": "MoCl5", "ωB97M-V": -16.4, "PBE0-D3(BJ)": -4.8, "r²SCAN-D4": -16.0, "ωB97M(2)": -8.9, "CCSD(T)": -1.7}, {"member": "WCl5", "note": "It's within the check. WCl5 has a degenerate ground state, whose spin–orbit lowering (about 13 kJ/mol to first order) is treated only roughly, and may be missed in part or wholly. Every method shares that error.", "ωB97M-V": -20.6, "PBE0-D3(BJ)": -9.5, "r²SCAN-D4": -21.1, "ωB97M(2)": -14.2, "CCSD(T)": -11.9}], "agreement": {"margin": 4.0, "all methods": {"on_each_member's_sign": {"agree": 3, "disagree": 0, "too_close_to_tell": 1}, "on_each_pair's_order": {"agree": 5, "disagree": 0, "too_close_to_tell": 1}}, "PBE0-D3(BJ) against ωB97M-V": {"on_each_member's_sign": {"agree": 4, "disagree": 0}, "on_each_pair's_order": {"agree": 5, "disagree": 0, "too_close_to_tell": 1}, "mean_difference": 11.6, "mean_absolute_difference_as_percent_of_the_mean_size": 44.6, "mean_absolute_difference_in_changes_between_members_as_percent_of_their_mean_size": 6.9}, "r²SCAN-D4 against ωB97M-V": {"on_each_member's_sign": {"agree": 4, "disagree": 0}, "on_each_pair's_order": {"agree": 5, "disagree": 0, "too_close_to_tell": 1}, "mean_difference": 0.4, "mean_absolute_difference_as_percent_of_the_mean_size": 3.3, "mean_absolute_difference_in_changes_between_members_as_percent_of_their_mean_size": 12.4}, "ωB97M(2) against ωB97M-V": {"on_each_member's_sign": {"agree": 4, "disagree": 0}, "on_each_pair's_order": {"agree": 5, "disagree": 0, "too_close_to_tell": 1}, "mean_difference": 5.6, "mean_absolute_difference_as_percent_of_the_mean_size": 21.4, "mean_absolute_difference_in_changes_between_members_as_percent_of_their_mean_size": 18.4}, "CCSD(T) against ωB97M-V": {"on_each_member's_sign": {"agree": 3, "disagree": 0, "too_close_to_tell": 1}, "on_each_pair's_order": {"agree": 5, "disagree": 0, "too_close_to_tell": 1}, "mean_difference": 9.32, "mean_absolute_difference_as_percent_of_the_mean_size": 35.7, "mean_absolute_difference_in_changes_between_members_as_percent_of_their_mean_size": 51.4}}}, {"quantity": "the saddle point's enthalpy over the separate reactants at 298 K, in kJ/mol", "methods_and_checks": ["Single points, in Gaussian bases, on PBE0-D3(BJ) structures, with shared vibrational and spin–orbit terms. CCSD(T) is in a triple-zeta basis, with MP2's correction to quadruple zeta. A member may never have been made. The check that follows covers only the members that are marked as within it. A check on 9 measured activation energies (of β-hydride elimination from alkyls of B, Al and Ga, and of the decay of SiH4, Si2H6 and GeH4) missed its marks, as only 5 gave a saddle in PBE0. With ωB97M-V added for such saddles, 9 of the same cases give one, and ωB97M-V is off by a mean of 10 kJ/mol (6.3%), and most on Si2H6, whose saddle lies under its products. Its changes between like molecules are 83% off, and too few are clear for a verdict. Any complex of the two reactants isn't calculated here. Where a Lewis acid meets a base such as NH3 or H2O, the barrier from their complex can be higher by 100 kJ/mol or more."], "members": [{"member": "NbCl5", "ωB97M-V": 0.5, "PBE0-D3(BJ)": 2.9, "r²SCAN-D4": -11.1, "ωB97M(2)": 3.2, "CCSD(T)": 8.3}, {"member": "TaCl5", "note": "The saddle lies below the separate reactants, which first bind to each other.", "ωB97M-V": -6.0, "PBE0-D3(BJ)": -3.4, "r²SCAN-D4": -17.0, "ωB97M(2)": -2.9, "CCSD(T)": 0.3}, {"member": "MoCl5", "ωB97M-V": 18.3, "PBE0-D3(BJ)": 20.2, "r²SCAN-D4": 5.4, "ωB97M(2)": 20.0, "CCSD(T)": 26.3}, {"member": "WCl5", "note": "WCl5 has a degenerate ground state, whose spin–orbit lowering (about 13 kJ/mol to first order) is treated only roughly, and may be missed in part or wholly. Every method shares that error.", "ωB97M-V": 9.9, "PBE0-D3(BJ)": 12.7, "r²SCAN-D4": -0.8, "ωB97M(2)": 12.3, "CCSD(T)": 17.6}], "agreement": {"margin": 4.0, "all methods": {"on_each_member's_sign": {"agree": 1, "disagree": 1, "too_close_to_tell": 2}, "on_each_pair's_order": {"agree": 6, "disagree": 0}}, "PBE0-D3(BJ) against ωB97M-V": {"on_each_member's_sign": {"agree": 2, "disagree": 0, "too_close_to_tell": 2}, "on_each_pair's_order": {"agree": 6, "disagree": 0}, "mean_difference": 2.42, "mean_absolute_difference_as_percent_of_the_mean_size": 28.0, "mean_absolute_difference_in_changes_between_members_as_percent_of_their_mean_size": 3.5}, "r²SCAN-D4 against ωB97M-V": {"on_each_member's_sign": {"agree": 2, "disagree": 0, "too_close_to_tell": 2}, "on_each_pair's_order": {"agree": 6, "disagree": 0}, "mean_difference": -11.6, "mean_absolute_difference_as_percent_of_the_mean_size": 133.1, "mean_absolute_difference_in_changes_between_members_as_percent_of_their_mean_size": 8.7}, "ωB97M(2) against ωB97M-V": {"on_each_member's_sign": {"agree": 2, "disagree": 0, "too_close_to_tell": 2}, "on_each_pair's_order": {"agree": 6, "disagree": 0}, "mean_difference": 2.48, "mean_absolute_difference_as_percent_of_the_mean_size": 28.5, "mean_absolute_difference_in_changes_between_members_as_percent_of_their_mean_size": 5.5}, "CCSD(T) against ωB97M-V": {"on_each_member's_sign": {"agree": 2, "disagree": 0, "too_close_to_tell": 2}, "on_each_pair's_order": {"agree": 6, "disagree": 0}, "mean_difference": 7.45, "mean_absolute_difference_as_percent_of_the_mean_size": 85.9, "mean_absolute_difference_in_changes_between_members_as_percent_of_their_mean_size": 6.3}}}]}